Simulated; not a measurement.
{"formula": "NaEr(PO4)F", "space_group": "C2/m", "property": "electric field gradients and quadrupole couplings", "method": {"name": "r²SCAN", "program": "our DFT code", "known_error": "In our tests on 74 crystals, 83 quadrupole couplings of various elements lay typically 10% from the measured ones, and within 25% four times in five, though small ones can be far off."}, "notes": ["The gradients are for atoms at rest. Vzz is the tensor's principal value of largest size. A coupling is the size of eQVzz/h, for the isotope's tabulated quadrupole moment Q (Stone, IAEA, INDC(NDS)-0833, 2021). A site's number counts its element's sites in the structure's order.", "Any hyperfine field from the 4f moments of Er is left out.", "The remaining notes are on the crystal's structure and ground state.", "Er is calculated as trivalent, with its 4f electrons held in the core, so their moment and levels are left out. Its PAW file is pslibrary's, regenerated with an added f projector that was set by agreement with VASP.", "The gap in r²SCAN is usually too narrow, but the 4f levels that are left out, above all Pr's and Tb's, can really lie inside a wide gap, and make the real one narrower still."], "values": {"sites": {"Na": {"Vzz_1e21_V_per_m2": 0.69, "asymmetry": 0.07, "Vzz_axis": "at 89° to its shortest bond (to F)", "isotope": "23Na", "quadrupole_coupling_size_MHz": 1.73, "highest_NQR_line_MHz": 0.863}, "Er": {"Vzz_1e21_V_per_m2": null}, "P": {"Vzz_1e21_V_per_m2": 1.11, "asymmetry": 0.66}, "O1": {"Vzz_1e21_V_per_m2": 8.2, "asymmetry": 0.05, "isotope": "17O", "quadrupole_coupling_size_MHz": 5.08, "highest_NQR_line_MHz": 1.52}, "O2": {"Vzz_1e21_V_per_m2": 8.8, "asymmetry": 0.37, "isotope": "17O", "quadrupole_coupling_size_MHz": 5.45, "highest_NQR_line_MHz": 1.59}, "O3": {"Vzz_1e21_V_per_m2": 8.29, "asymmetry": 0.3, "isotope": "17O", "quadrupole_coupling_size_MHz": 5.13, "highest_NQR_line_MHz": 1.51}, "F": {"Vzz_1e21_V_per_m2": -1.57, "asymmetry": 0.61}}}, "structure": {"cell": {"a": 8.849, "b": 6.876, "c": 6.423, "beta": 106.17}, "sites": [["Na", "4g", 0, 0.2058, 0], ["Er", "4i", 0.2165, 0, 0.6158], ["P", "4i", 0.3462, 0, 0.2236], ["O", "4i", 0.2418, 0, 0.9894], ["O", "4i", 0.4802, 0, 0.7715], ["O", "8j", 0.1949, 0.3232, 0.654], ["F", "4i", 0.0186, 0, 0.3118]], "relaxed_in": "r²SCAN", "starting_structure": "a measured one from the Crystallography Open Database"}, "ground_state": {"method": "r²SCAN", "program": "our DFT code", "energy_above_hull_meV_per_atom": 2, "magnetic_order_without_4f_moments": "none"}, "notes_on_the_results": {"notes": ["In 10²¹ V/m², Vzz comes out as +3.98 (asymmetry 0.53) at Er. That isn't given as a value, since the 4f electrons are frozen as a round shell, which leaves out their own gradient."]}, "run_times": {"this_property": ["Our DFT code, r²SCAN single point with electric field gradients (16 atoms, 243 k-points): 8 s on 16 vCPUs (AMD EPYC)."]}}